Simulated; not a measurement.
{"formula": "Cu5Mn2O2(PO4)4", "space_group": "C2", "property": "band gap and magnetic moments under pressure", "method": {"name": "r²SCAN+U (U = 1.7 eV on Mn), from cells of slightly less and more volume with the shape and atoms relaxed, at 0 K", "program": "dft", "known_error": "In our tests of r²SCAN on nine mostly stiff crystals without moments, the gap's dE/d ln V was on average 1.0 eV from the measured one and its dE/dP 7 meV per GPa, though a soft crystal's error per GPa can be many times that, and those tests say nothing of a magnet's slopes."}, "notes": ["The remaining notes are on the crystal's structure and ground state.", "r²SCAN+U can choose the wrong magnetic order, or give one to a crystal that really has none."], "caution": "Some of these results are doubtful; see the notes after them.", "structure": {"cell": {"a": 12.848, "b": 6.713, "c": 8.169, "beta": 111.95}, "sites": [["Cu", "2a", 0, 0, 0], ["Cu", "4c", 0.1232, 0.3192, 0.7588], ["Cu", "4c", 0.1259, 0.8355, 0.7607], ["Mn", "4c", 0.1039, 0.5756, 0.4585], ["P", "4c", 0.1282, 0.0705, 0.4161], ["P", "4c", 0.16, 0.5788, 0.0874], ["O", "4c", 0.0276, 0.0619, 0.2367], ["O", "4c", 0.0613, 0.5766, 0.661], ["O", "4c", 0.1138, 0.2575, 0.5152], ["O", "4c", 0.1169, 0.7767, 0.986], ["O", "4c", 0.1176, 0.3897, 0.981], ["O", "4c", 0.1195, 0.8873, 0.5241], ["O", "4c", 0.1278, 0.5804, 0.2475], ["O", "4c", 0.209, 0.081, 0.8545], ["O", "4c", 0.2371, 0.0709, 0.3822]], "relaxed_in": "r²SCAN+U (U = 1.7 eV on Mn)", "starting_structure": "a guess, made by putting other elements into another crystal's structure, and relaxing or resizing it with learned potentials"}, "values": {"gap_slope_with_pressure_meV_per_GPa": -45.7, "gap_slope_with_log_volume_eV": 4.11, "least_direct_gap_slope_with_log_volume_eV": 3.23, "log_moment_slope_with_log_volume": 0.13, "hydrostatic_bulk_modulus_GPa": 89.9}, "ground_state": {"method": "r²SCAN+U", "program": "dft", "energy_above_hull_meV_per_atom": 0, "band_gap_eV": 0.43, "magnetic_order": "antiferromagnetic"}, "notes_on_the_results": {"notes": ["With 2% less and more volume (steps of 0.02 in ln V), and the shape and atoms relaxed, in the same magnetic order, the pressure changes by +1.85 and −1.74 GPa, which is a bulk modulus of 89.9 GPa. Each 1% of volume changes a by 0.36%, b by 0.39% and c by 0.17%, and the angles too.", "The r²SCAN+U gap changes by −84 meV when squeezed and by +80 meV when stretched, so dE/d ln V is 4.11 eV and dE/dP is −45.7 meV per GPa.", "The least direct gap changes by −65 meV when squeezed and by +65 meV when stretched, so its dE/d ln V is 3.23 eV and its dE/dP is −35.9 meV per GPa.", "The integral of the spin density's size, which is 0.45 μB per atom, changes by −0.24% when squeezed and by +0.26% when stretched, so d ln m/d ln V is 0.13.", "Its elastic constants didn't settle whether the structure is mechanically stable, and these results are for it with its symmetry kept.", "The remaining notes are on the crystal's structure and ground state.", "The crystal's relaxation began in space group C2/m with 29 atoms in the primitive cell, and didn't keep that symmetry.", "The crystal has moments on Cu, which has no U, and in our tests on such compounds the gap in r²SCAN+U was typically a third of HSE06's."]}, "run_times": {"this_property": ["r²SCAN+U relaxation in a fixed cell, 9 runs (58 atoms, 72 k-points, spin-polarised): from 4.5 min (4 steps) to 7.9 min (6 steps) on 16 vCPUs (AMD EPYC), summing to 55 min.", "r²SCAN+U single point with band energies, 3 runs (58 atoms, 72 k-points, bands at 37 k-points, spin-polarised): 2.2 to 2.7 min each on 16 vCPUs (AMD EPYC), summing to 7.5 min.", "Together these used 17 vCPU-hours."]}}